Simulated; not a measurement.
{"formula": "C", "space_group": "Fd-3m", "property": "a dopant's or impurity's charge states, levels and formation energy", "of": {"defect": "Sb on C's site"}, "series": ["Guests on C's site in C (Fd-3m)", "Sb on C's site in different crystals"], "results": {"r²SCAN": {"method": {"name": "r²SCAN supercell at one k-point, searched from several starting structures in PBEsol, corrected for its size, and set against HSE06's band edges, with the energies of the states that are stable or nearly so from a larger supercell of 280 atoms", "program": "VASP 6.6.1 for the supercells and the alignment of the band edges, and our DFT code for the host's permittivities, gap in HSE06 and competing phases, with our own scripts for the search, the relaxations and the size correction", "known_error": "As it's run here, 16 levels of single donors were 0.12 eV from measured ones on average, or 39% of their mean depth. It gave no value for 4 more, which may be the harder ones. The tests of the method as it's run here weren't blind: the calculation, and our rules for which values count, were refined after results on those cases had been seen, though nothing was fitted to them. With earlier builds and no larger supercell, a blind test missed our pass mark on 20 donors, whose depths were 0.15 eV from measured ones on average (75% of the mean depth). Formation energies were checked only for 8 interstitial 3d metals in Si, and were 0.43 eV (16%) from measured ones on average, and mostly too low.", "formation_energies": "They are VASP's, all lowered by 0.14 eV, which is our DFT code's difference from it on single points at a charge of +1, each with its own elements. That is because VASP's PAW files here are lighter."}, "values": {"host_band_gap_in_HSE06_eV": 5.3, "stable_charges": [1, 0], "further_charges_may_be_stable": true, "transition_levels": [{"charges": "+1/0", "above_valence_band_eV": 5.06, "below_conduction_band_eV": 0.24, "kind": "probably a shallow donor"}], "formation_energy_with_fermi_level_at_valence_band_top_eV": {"+1": 12.39, "0": 17.45}, "formation_energy_with_fermi_level_in_mid_gap_eV": 15.04, "growth_for_these_energies": {"favours_the_defect": "most", "chemical_potentials_from_elements_at_0_K_eV": {"Sb": 0.0, "C": 0.12}, "in_equilibrium_with": ["elemental Sb"]}, "unpaired_electrons": {"+1": 0, "0": 1}}, "bader_charges": {"method": "Bader's partition of r²SCAN's density in our DFT code, on VASP's structures and spins, in units of e. They are usually much smaller than formal charges.", "by_the_cell's_charge": {"+1": {"guest": 2.08, "atom_that_it_replaces": 0.0, "nearest_neighbours": [{"element": "C", "count": 4, "mean_charge": -0.47, "in_the_perfect_crystal": 0.0}]}, "0": {"guest": 2.03, "atom_that_it_replaces": 0.0, "nearest_neighbours": [{"element": "C", "count": 4, "mean_charge": -0.48, "in_the_perfect_crystal": 0.0}]}}}, "second_code": {"method": "Our DFT code repeated the stable states in r²SCAN as single points on VASP's structures and spins, with its own PAW files and its own energies of the elements. It then searched each for a lower electronic state, with the spin free and the atoms held. The structures, the band edges, any change in a larger supercell and any hydrogen-like estimate are taken from the first calculation, so those aren't checked.", "levels_above_valence_band": {"(+1/0)": {"VASP_eV": 5.06, "dft_eV": 5.06, "difference_as_percent_of_the_gap": 0.0}}, "formation_energy_from_the_elements_in_mid_gap": {"VASP_eV": 15.07, "dft_eV": 14.92, "difference_as_percent": -1.0}, "search_by_charge": {"+1": "It found no state more than 0.05 eV lower.", "0": "It found no state more than 0.05 eV lower."}}}, "HSE06": {"method": {"name": "HSE06 supercell at one k-point, with the atoms relaxed from where r²SCAN left them after a search in PBEsol, and corrected for its size, with r²SCAN's changes of energy in a larger supercell of 280 atoms", "program": "Our DFT code, after the semilocal runs in VASP 6.6.1, with our own scripts for the search, the relaxations and the size correction", "known_error": "As it's run here, 19 levels of single donors were 0.10 eV from measured ones on average, or 32% of their mean depth. It gave no value for 1 more, which may be the harder ones. The tests of the method as it's run here weren't blind: the calculation, and our rules for which values count, were refined after results on those cases had been seen, though nothing was fitted to them. With an earlier build of VASP, no larger supercell and the atoms held, a blind test missed our pass mark on 20 donors, whose depths were 0.13 eV from measured ones on average (59% of the mean depth)."}, "values": {"host_band_gap_eV": 5.3, "stable_charges": [1, 0], "further_charges_may_be_stable": true, "transition_levels": [{"charges": "+1/0", "above_valence_band_eV": 4.89, "below_conduction_band_eV": 0.41, "doubt": "One of its states may have a widely spread carrier, so it is less sure"}]}}, "DD-RSH-CAM": {"method": {"name": "DD-RSH-CAM supercell at one k-point, with the atoms relaxed from where r²SCAN left them after a search in PBEsol, and corrected for its size, with r²SCAN's changes of energy in a larger supercell of 280 atoms", "program": "Our DFT code, after the semilocal runs in VASP 6.6.1, with our own scripts for the search, the relaxations and the size correction", "known_error": "As it's run here, 20 levels of single donors were 0.15 eV from measured ones on average, or 50% of their mean depth, and mostly too deep. The tests of the method as it's run here weren't blind: the calculation, and our rules for which values count, were refined after results on those cases had been seen, though nothing was fitted to them. With an earlier build of VASP, no larger supercell and the atoms held, a blind test missed our pass mark on 17 donors, whose depths were 0.19 eV from measured ones on average (79% of the mean depth)."}, "values": {"stable_charges": null, "transition_levels": null}}}, "agreement": "The functionals r²SCAN and HSE06 agree that this defect can turn positive (a donor level), and that it is stable at a charge of +1 and 0. A level counts here however deep it is, and needn't dope the crystal. Further charges may be stable in each. The defect has no settled list of charges in DD-RSH-CAM. The one level that can be compared is (+1/0): r²SCAN and HSE06 put it 95% and 92% of the way up their gaps, and differ by 3% of the gap. Levels that aren't settled in DD-RSH-CAM are left out of this comparison, and may differ more. These results aren't independent: the hybrids start from r²SCAN's structures and spins, or from each other's, and try no other charge, and r²SCAN takes HSE06's band edges.", "formation_energy_from_the_elements_in_mid_gap": {"about": "The guest comes from its element at 0 K, and any atom that it replaces returns to its own, so no compound limits their chemical potentials. The Fermi level is in the middle of HSE06's gap, and each method has its own lowest charge there. The elements have r²SCAN's structures and magnetic orders in each method, but for weak moments and moves worth under 0.05 eV, and any change that r²SCAN found in a larger supercell is added in each. Unless it's noted otherwise, the r²SCAN and rev-vdW-DF2 values are VASP's, shifted by our DFT code's difference from it on single points in r²SCAN. The HSE06 value comes from the same code and supercells as its levels, with no dispersion forces. The rev-vdW-DF2 value comes from single points in VASP on r²SCAN's structures and spins, at each charge within 0.5 eV of the lowest in r²SCAN. HSE06's and rev-vdW-DF2's formation energies haven't been checked against measurements.", "r²SCAN": {"program": "VASP, shifted towards our DFT code", "charge": 1, "energy_eV": 14.92}, "HSE06": {"program": "our DFT code", "charge": 1, "energy_eV": 14.58, "by_charge_with_fermi_level_at_valence_band_top_eV": {"+1": 11.93, "0": 16.82}}, "rev-vdW-DF2": {"program": "VASP, shifted towards our DFT code", "charge": 1, "energy_eV": 14.98}, "agreement": {"on_the_sign": "they agree", "spread_eV": 0.4, "spread_as_percent_of_the_mean_size": 3}}, "explaining_quantities": {"about": "These are for the first supercell, and the charges that came out stable, except those whose energy is only an estimate. Each functional relaxes from the last one's structure, and stops once it's predicted to gain under 8 meV more (16 in r²SCAN, after its first step), so distances may be a few hundredths of an Å off its own minimum, or still the last one's. One k-point can split bonds that should be equal, by as much as 6% for a soft centre in a narrow gap, and so a splitting of that size doesn't show a real distortion. A guest's move off its site may be false too. Orbitals are Kohn–Sham ones at the supercell's one k-point, which misses the band edges, and count from that functional's own valence-band top with no correction for the cell's charge, so they aren't transition levels. The nearest atoms needn't all be bonded.", "host_band_edges_on_r²SCAN's_structure_with_the_mean_potentials_aligned": {"r²SCAN": {"valence_band_top_eV": 0.0, "conduction_band_bottom_eV": 4.33}, "HSE06": {"valence_band_top_eV": -0.6, "conduction_band_bottom_eV": 4.7}}, "host_static_permittivity_in_r²SCAN_principal_values": [5.8, 5.8, 5.8], "r²SCAN": {"moments_and_shares": "within VASP's atomic spheres", "nearest_atoms_of_the_replaced_atom_Å": {"C": [1.54, 1.54, 1.54, 1.54]}, "by_charge": {"+1": {"nearest_atoms_Å": {"C": [1.87, 1.87, 1.87, 1.87]}, "guest_off_its_site_Å": 0.01, "largest_move_of_a_host_atom_Å": 0.33, "the_cell's_moment_μB": 0, "highest_filled_orbital": {"eV": -0.25, "percent_on_the_guest": 3}, "lowest_empty_orbital": {"eV": 4.68, "percent_on_the_guest": 8}}, "0": {"nearest_atoms_Å": {"C": [1.87, 1.87, 1.87, 1.87]}, "guest_off_its_site_Å": 0.01, "largest_move_of_a_host_atom_Å": 0.33, "the_cell's_moment_μB": 1, "moment_on_the_guest_μB": 0.04, "highest_filled_orbital": {"eV": 4.64, "percent_on_the_guest": 9}, "lowest_empty_orbital": {"eV": 4.73, "percent_on_the_guest": 8}}}}, "HSE06": {"moments_and_shares": "Hirshfeld's and Voronoi's, in our DFT code", "nearest_atoms_of_the_replaced_atom_Å": {"C": [1.54, 1.54, 1.54, 1.54]}, "by_charge": {"+1": {"nearest_atoms_Å": {"C": [1.86, 1.86, 1.86, 1.86]}, "guest_off_its_site_Å": 0.01, "largest_move_of_a_host_atom_Å": 0.32, "the_cell's_moment_μB": 0, "highest_filled_orbital": {"eV": -0.29, "percent_on_the_guest": 2}, "lowest_empty_orbital": {"eV": 5.64, "percent_on_the_guest": 5}}, "0": {"nearest_atoms_Å": {"C": [1.87, 1.87, 1.87, 1.87]}, "guest_off_its_site_Å": 0.0, "largest_move_of_a_host_atom_Å": 0.33, "the_cell's_moment_μB": 1, "moment_on_the_guest_μB": 0.08, "highest_filled_orbital": {"eV": 5.3, "percent_on_the_guest": 6}, "lowest_empty_orbital": {"eV": 5.71, "percent_on_the_guest": 4}}}}, "DD-RSH-CAM": {"moments_and_shares": "Hirshfeld's and Voronoi's, in our DFT code", "nearest_atoms_of_the_replaced_atom_Å": {"C": [1.54, 1.54, 1.54, 1.54]}, "by_charge": {"+1": {"is_settled": false, "nearest_atoms_Å": {"C": [1.86, 1.86, 1.87, 1.87]}, "guest_off_its_site_Å": 0.01, "largest_move_of_a_host_atom_Å": 0.33, "the_cell's_moment_μB": 0, "highest_filled_orbital": {"eV": -0.3, "percent_on_the_guest": 2}, "lowest_empty_orbital": {"eV": 5.93, "percent_on_the_guest": 5}}, "0": {"is_settled": false, "nearest_atoms_Å": {"C": [1.87, 1.87, 1.87, 1.87]}, "guest_off_its_site_Å": 0.0, "largest_move_of_a_host_atom_Å": 0.33, "the_cell's_moment_μB": 1, "moment_on_the_guest_μB": 0.07, "highest_filled_orbital": {"eV": 5.21, "percent_on_the_guest": 5}, "lowest_empty_orbital": {"eV": 5.99, "percent_on_the_guest": 4}}}}}, "structure": {"host": {"relaxed_in": "r²SCAN", "relaxed_by": "our DFT code", "origin_choice": 2, "cell": {"a": 3.56}, "sites": [["C", "8a", 0.125, 0.125, 0.125]], "starting_structure": "a measured one from the Crystallography Open Database"}, "defect_in_r²SCAN": {"supercell_vectors_Å": [[7.119, -7.119, 0.0], [7.119, 0.0, 7.119], [0.0, -7.119, 7.119]], "the_16_nearest_atoms_from_the_guest_by_charge_Å": {"+1": [["C", -1.08, 1.08, 1.08], ["C", -1.08, -1.08, -1.08], ["C", 1.07, 1.08, -1.08], ["C", 1.07, -1.08, 1.08], ["C", 1.83, -0.02, 1.84], ["C", 1.83, 1.84, -0.02], ["C", 1.83, 0.02, -1.84], ["C", 1.83, -1.84, 0.02], ["C", 0.01, -1.84, 1.84], ["C", -0.03, 1.84, 1.84], ["C", 0.01, 1.84, -1.84], ["C", -0.03, -1.84, -1.84], ["C", -1.84, 0.02, 1.83], ["C", -1.84, -0.02, -1.84], ["C", -1.84, -1.84, -0.02], ["C", -1.84, 1.83, 0.02]], "0": [["C", -1.09, 1.08, 1.07], ["C", -1.09, -1.08, -1.07], ["C", 1.08, 1.09, -1.08], ["C", 1.08, -1.09, 1.08], ["C", 1.83, -0.03, 1.83], ["C", 1.83, 0.03, -1.83], ["C", 0.02, 1.84, -1.83], ["C", 1.83, 1.84, -0.02], ["C", 0.02, -1.84, 1.83], ["C", 1.83, -1.84, 0.02], ["C", -0.03, -1.84, -1.84], ["C", -0.03, 1.84, 1.84], ["C", -1.84, 1.83, 0.02], ["C", -1.84, -0.02, -1.83], ["C", -1.84, -1.84, -0.02], ["C", -1.84, 0.02, 1.83]]}}}, "notes": {"on all the methods": ["Charges from +1 to −1 were calculated, in a supercell of 128 atoms whose images lie 10.1 Å apart. There, at one mean-value k-point, away from Γ, VASP relaxed 18 defect structures with PBEsol, and then, with r²SCAN, the best at each charge that the defect held. A relaxation stops, often at its first step in the second functional, once it is predicted to gain under 4 meV more in the first or 8 meV in the second (16 after its first step), and that gain is counted. One that runs out of steps may have up to 50 meV left. The size correction (after Kumagai and Oba) uses a static permittivity of 5.8. Of the structures in PBEsol, 8 began from random distortions, at charges of +1 and 0. Where PBEsol left other forms near the best there, the lowest few were relaxed in r²SCAN too. That stage found no clearly lower state that is counted.", "Every value leaves out spin–orbit coupling, which in r²SCAN hardly changes the host's gap.", "The host was relaxed with its symmetry kept. On a coarser k-mesh that both codes took, VASP's gap with the supercell's PAW files differs from our DFT code's in HSE06 by −0.018 eV (−0.3%), and in DD-RSH-CAM by −0.009 eV (−0.2%).", "DD-RSH-CAM's share of exact exchange comes from the electronic permittivity in r²SCAN, and wasn't made self-consistent. Fitted to the screening in the random-phase approximation on r²SCAN's bands, its inverse range is 1.68 Å⁻¹.", "The search can still miss a lower structure. In 91 settled defects of a random sample, twelve further random starting structures at each charge that they held lowered the least energy at some Fermi level by over 0.1 eV in 11, in r²SCAN's first supercell. The median of those falls was 0.4 eV (17% of the gap), and the largest 1.9 eV. Counting unstable charges too, 27 of 424 states fell by over 0.1 eV. This record's values include no such further random structures.", "To scale any error here, 0.1 eV is 1.9% of this crystal's gap in HSE06. The tests and other runs of ours that the methods' notes cite mostly used earlier builds of the programs."], "on r²SCAN": ["Aligned by the mean electrostatic potential, HSE06's valence-band top lies 0.60 eV below r²SCAN's, and its conduction-band bottom 0.38 eV above r²SCAN's, whose gap is 4.33 eV with the supercell's settings. Unless it is said below, a deep level stays put while those edges move, so its depth changes by that edge's shift.", "With r²SCAN, VASP also relaxed the states that are stable or nearly so in a larger supercell, of 280 atoms whose images lie 12.8 Å apart, and corrected them likewise. That changed their energies by −0.38 eV at +1 and −0.68 eV at 0. The results include those changes, while the structures and the relaxation that follows a capture are the first cell's. Any other charge takes the change of the nearest one that was repeated. Counting from the valence-band top, the first cell alone gave (+1/0) shallow, about 0.16 eV from the conduction-band bottom by a hydrogen-like model. A still larger cell might move the formation energy by up to as much again, either way.", "At a charge of 0 the electron has a wide orbital made of the band's own states, so that electron's energy is counted from the conduction-band bottom, and moves with it from r²SCAN to HSE06.", "At a charge of +1, it has 4 C at 1.87 Å, where C had 4 C at 1.54 Å. At a charge of 0, with one unpaired electron, it has 4 C at 1.87 Å, where C had 4 C at 1.54 Å.", "The following capture's numbers are only for information, and aren't settled, since a carrier has a wide orbital, which so small a cell confines. At a charge of 0 the defect can capture a hole from the valence-band top, which frees 5.06 eV. The atoms then move, by 0.1 amu^½ Å in mass-weighted distance, and give 0.02 eV to phonons, so the emission peaks at 5.04 eV. They relax too little within the cell for the phonons' energy to be told from noise, but by a classical estimate the band is 0.08 eV wide at half its height at 300 K. As it came, that energy is 124 meV, for a Huang–Rhys factor of 0.2, which is only for information. The two states' parabolas cross 287.8 eV up, which is the classical barrier to capture without light. Any error in HSE06's gap passes into these energies.", "At a charge of −1 the extra electrons spread widely from each of the search's usual starting structures that settled in PBEsol, whose conduction band lies too low. So three distorted starting structures were relaxed again at a k-point where that band lies 0.20 eV higher. The lowest structure that kept those electrons localised gave no such state back at the usual k-point, with its atoms held. A DX centre isn't ruled out.", "These numbers aren't settled, and are only for information. With the Fermi level at the valence-band top, the formation energy came out at 23.13 eV at a charge of −1.", "The supercell's shape and volume were held, and the strain around this Sb reaches its images, so the formation energies may be too high or too low.", "The level (+1/0) is probably shallow, since nearly all of its depth is the correction for the cell's size. HSE06 often makes so wide a gap too narrow, by a few tenths of an eV or, in the widest, by over 2 eV, so levels may lie further from one edge or both than is given, and one just inside the true gap may be missed. The edges' error also passes into the formation energies of charged states, and of those with a shallow or localised carrier.", "The chemical potentials rest on energies at 0 K in r²SCAN, by our DFT code, of the elements, the host and any competing phases, each relaxed within its symmetry and searched for lower magnetic states in small cells. Those phases were picked from lists of known and predicted crystals by earlier calculations and learned potentials' estimates, so one may have been missed. Unmeasured cells that seem to be only the host with a little of the guest weren't counted.", "Carbon's chemical potential is diamond's own, counted from graphite.", "At a charge of 0 the larger supercell changed the energy by far more than is usual, so the two cells may have relaxed to different structures, and the energies and levels there are less sure. The capture's numbers may then be far off, since its energy includes that change, and its relaxation is the first cell's.", "Only the nearest neighbours are listed, so longer bonds may be left out."], "on HSE06": ["Our DFT code then relaxed the perfect cell and three of the defect's structures in HSE06, on the same lattice. The perfect cell's atoms hardly moved. The valence-band top is the perfect cell's highest level, moved by HSE06's step from its k-point to the true top, and the gap of 5.3 eV is HSE06's by our DFT code.", "A carrier is widely spread in the hybrid. Such an electron's level is less sure.", "At each structure's end our DFT code searched for a lower electronic state, with the net spin free. The atoms were held in that search, so it can miss a state that is lower only once they have moved. For the states that count it found none more than 0.03 eV lower.", "With r²SCAN, VASP also relaxed the states that are stable or nearly so in a larger supercell, of 280 atoms whose images lie 12.8 Å apart, and corrected them likewise. That changed their energies by −0.38 eV at +1 and −0.68 eV at 0. HSE06 wasn't run in that cell, and its energies at those charges are given the same changes. Any other charge takes the change of the nearest one that was repeated.", "As the Fermi level rises through the gap, the defect's charge goes from +1 to 0. (+1/0) lies 4.89 eV above the valence-band top and 0.41 eV below the conduction-band bottom. No negative state was found to be stable in the gap.", "Counting from the valence-band top, the study from r²SCAN's energies, in the same gap, has (+1/0) at 5.06 eV.", "At a charge of +1, it has 4 C at 1.86 Å, where C had 4 C at 1.54 Å. At a charge of 0, with one unpaired electron, it has 4 C at 1.87 Å, where C had 4 C at 1.54 Å.", "The defect's own relaxation in HSE06 gained 0.00 eV at +1, 0.00 eV at 0 and 0.01 eV at −1. At a charge of 0 a carrier has a wide orbital, which in so small a cell gains up to 0.18 eV too much by exchange with itself, so it may be bound that much less.", "The following capture's numbers are only for information, and aren't settled, since a carrier has a wide orbital, which so small a cell confines. At a charge of 0 the defect can capture a hole from the valence-band top, which frees 4.89 eV. The atoms then move, by 0.2 amu^½ Å in mass-weighted distance, and give 0.03 eV to phonons, so the emission peaks at 4.86 eV. They relax too little within the cell for the phonons' energy to be told from noise, but by a classical estimate the band is 0.09 eV wide at half its height at 300 K. As it came, that energy is 116 meV, for a Huang–Rhys factor of 0.3, which is only for information. The two states' parabolas cross 203.9 eV up, which is the classical barrier to capture without light. Any error in HSE06's gap passes into these energies.", "At a charge of −1 the extra electrons spread widely from each of the search's usual starting structures that settled in PBEsol, whose conduction band lies too low. So three distorted starting structures were relaxed again at a k-point where that band lies 0.20 eV higher. The lowest structure that kept those electrons localised gave no such state back at the usual k-point, with its atoms held. A DX centre isn't ruled out.", "HSE06 often makes so wide a gap too narrow, by a few tenths of an eV or, in the widest, by over 2 eV, so levels may lie further from one edge or both than is given, and one just inside the true gap may be missed.", "At a charge of 0 the larger supercell changed the energy by far more than is usual, so the two cells may have relaxed to different structures, and the energies and levels there are less sure. The capture's numbers may then be far off, since its energy includes that change, and its relaxation is the first cell's.", "Only the nearest neighbours are listed, so longer bonds may be left out."], "on DD-RSH-CAM": ["Our DFT code then relaxed the perfect cell and three of the defect's structures in DD-RSH-CAM, on the same lattice. The perfect cell's atoms hardly moved. The valence-band top is the perfect cell's highest level, moved by DD-RSH-CAM's step from its k-point to the true top, and the gap of 5.6 eV is DD-RSH-CAM's by our DFT code. DD-RSH-CAM's share of exact exchange falls from 100% at short range to 17% at long range, which is the inverse of the crystal's electronic permittivity, and is half way between at 0.3 Å.", "At each structure's end our DFT code searched for a lower electronic state, with the net spin free. The atoms were held in that search, so it can miss a state that is lower only once they have moved. For the states that count it found none more than 0.03 eV lower.", "With r²SCAN, VASP also relaxed the states that are stable or nearly so in a larger supercell, of 280 atoms whose images lie 12.8 Å apart, and corrected them likewise. That changed their energies by −0.38 eV at +1 and −0.68 eV at 0. DD-RSH-CAM wasn't run in that cell, and its energies at those charges are given the same changes. Any other charge takes the change of the nearest one that was repeated.", "Its levels in DD-RSH-CAM aren't settled, since at a charge of 0 a carrier has a wide orbital, which in so small a cell gains up to 0.3 eV too much by exchange with itself.", "Counting from the valence-band top, the study from r²SCAN's energies, in HSE06's gap of 5.3 eV, has (+1/0) at 5.06 eV. That puts (+1/0) 0.24 eV below HSE06's conduction-band bottom.", "These further numbers aren't settled. By DD-RSH-CAM's own states, at +1, 0 and −1, (+1/0) lies 0.57 eV below the conduction-band bottom. The energy of so spread an electron depends on the cell. At its one k-point, the perfect crystal's lowest empty level lies 0.69 eV above the conduction-band bottom, and the electron gains up to 0.34 eV by exchange with itself.", "At a charge of 0 the larger supercell changed the energy by far more than is usual, so the two cells may have relaxed to different structures, and the energies and levels there are less sure."]}, "run_times": ["HSE06 single point, with a search for lower states, in our DFT code, 2 runs (128 atoms): 93 to 159 s each on 8 vCPUs (AMD EPYC).", "HSE06 relaxation, with a search for lower states, in our DFT code, 4 runs (128 atoms): 114 to 742 s each on 8 vCPUs (AMD EPYC, Intel Xeon).", "HSE06 band edges of the host in our DFT code (2 atoms): 4 s on 16 vCPUs (AMD EPYC).", "DD-RSH-CAM single point, with a search for lower states, in our DFT code (128 atoms): 202 s on 8 vCPUs (AMD EPYC).", "DD-RSH-CAM relaxation, with a search for lower states, in our DFT code, 4 runs (128 atoms): 118 to 950 s each on 8 vCPUs (AMD EPYC, Intel Xeon).", "DD-RSH-CAM band edges of the host in our DFT code (2 atoms): 6 s on 16 vCPUs (AMD EPYC).", "HSE06 single point of a reference in our DFT code, 2 runs (2 to 4 atoms): 16 to 23 s each on 8 vCPUs (AMD EPYC).", "r²SCAN single point, with a search for lower states, in our DFT code, 3 runs (128 atoms): 28 to 55 s each on 8 vCPUs (AMD EPYC).", "r²SCAN single point of a reference in our DFT code, 2 runs (2 to 4 atoms): 4 to 5 s each on 8 vCPUs (AMD EPYC)."]}